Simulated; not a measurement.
{"formula": "CaCu6Ga4", "space_group": "P-6m2", "property": "plasma frequency and Fermi velocity", "method": {"name": "r²SCAN", "program": "The DFT code and BoltzTraP2 26.3.1", "known_error": "In our tests on 28 metals, its plasma frequencies missed the measured ones by 13% in the median and were mostly too high, most of all in the magnets Fe and FeSn, at 1.7 and 2.6 times the measured."}, "notes": ["BoltzTraP2 interpolated the bands from 680 irreducible k-points. The sums over the Fermi surface are at 300 K, without spin–orbit coupling. The plasma frequency is Drude's, unscreened. All electrons are taken to have one mean free path λ, which isn't calculated. Correlations that make electrons heavier are left out."], "values": {"plasma_frequency_eV": 5.84, "rms_fermi_velocity_1e5_m_per_s": 7.51, "resistivity_times_mean_free_path_1e-16_ohm_m2": 11.7, "lowest_plasma_frequency_eV": 5.27, "highest_plasma_frequency_eV": 6.85, "resistivity_times_mean_free_path_along_best_axis_1e-16_ohm_m2": 9.07, "resistivity_times_mean_free_path_along_worst_axis_1e-16_ohm_m2": 13.7}, "structure": {"cell": {"a": 6.862, "c": 4.018}, "sites": [["Ca", "1a", 0, 0, 0], ["Cu", "3j", 0.5403, 0.4597, 0], ["Cu", "3k", 0.2104, 0.7896, 0.5], ["Ga", "1c", "1/3", "2/3", 0], ["Ga", "3k", 0.8033, 0.1967, 0.5]], "relaxed_in": "r²SCAN", "starting_structure": "a calculated one from the Alexandria database"}, "ground_state": {"method": "r²SCAN", "program": "dft", "energy_above_hull_meV_per_atom": 61, "magnetic_order": "none"}, "notes_on_the_results": {"notes": ["The plasma frequency is 5.27 eV in the ab plane and 6.85 along c, with a root mean square of 5.84. On their own k-mesh, these sums have 0.34 states per eV and atom at the Fermi level.", "The resistivity times λ is 13.7 × 10⁻¹⁶ Ω m² in the ab plane and 9.07 along c, with a harmonic mean of 11.7."]}, "run_times": {"this_property": ["r²SCAN single point with band energies (11 atoms, 360 k-points, bands at 56 k-points): 40 s on 4 vCPUs (Intel Xeon).", "r²SCAN single point with band energies, 6 runs (11 atoms, 360 k-points): from 8 s (bands at 126 k-points) to 56 s (bands at 320 k-points) on 16 vCPUs, summing to 3.0 min.", "BoltzTraP2, band interpolation and Boltzmann transport, 4 runs (11 atoms, 7 bands): from 8 s (126 irreducible k-points) to 10 s (680 irreducible k-points) on 4 vCPUs (AMD EPYC), summing to 36 s.", "Together these used 53 vCPU-minutes."]}}